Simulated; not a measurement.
{"reaction": "SnH2I2 → SnHI2 + H", "what": "Loss of H from dihydridodiiodotin as a radical, in the gas", "about": "Each species is calculated as one uncharged molecule in vacuum, in its lowest form found, whatever its form in a real solid, liquid or vapour. Molecules are chosen to fill series, and some have never been made.", "series": ["Loss of H from MH2I2 as a radical, in the gas", "Loss of H from SnH2Z2 as a radical, in the gas", "Loss of H from SnHₙI₄₋ₙ as a radical, in the gas"], "method": {"program": "The DFT code, in Gaussian basis sets, with all electrons and scalar relativity (X2C).", "structures": "Shapes, conformers and spins were searched with the learned potential OrbMol-v2. The lowest few of each spin were then relaxed in PBE0-D3(BJ), which also gave the harmonic vibrations. That used x2c-TZVPPall on C and H, and the energies' basis on other atoms.", "energies": "Single points on those structures, each with a search for lower electronic states, in x2c-TZVPPall (quadruple zeta from K on) with added diffuse functions, and with no counterpoise correction. Open shells are unrestricted, and so is a singlet where that lowers it. Each species has the spin that is lowest in ωB97M-V, which is the main method. ωB97M(2) is a double hybrid.", "CCSD(T)": "On restricted Hartree–Fock orbitals, in x2c-TZVPPall, plus MP2's change on going to x2c-QZVPPall with added diffuse functions. Hf to Hg instead have cc-pwCVTZ-PP and cc-pwCVQZ-PP, with core potentials. The valence is correlated, with any shells just under it, and the rest is frozen. It isn't extrapolated to a complete basis.", "thermal_terms": "An ideal gas at 1 bar, of rigid rotors with PBE0-D3(BJ)'s unscaled harmonic vibrations. The entropy of modes under about 100 cm⁻¹ is damped by Grimme's formula. Only one conformer counts, so entropies and free energies of floppy molecules are rough. All the methods share these terms, and the spin–orbit shift.", "charges_and_bond_orders": "Intrinsic charges and spin populations come from the DFT code's own form of intrinsic atomic orbitals, and bond orders are Wiberg–Mayer indices in similar orbitals.", "spin_orbit_coupling": "Its shift is that of self-consistent two-component PBE0, in a triple-zeta basis with spin–orbit core potentials on heavy atoms. A light degenerate radical has its first-order lowering instead, and a free F, Cl or Br atom has its hydride's shift plus that lowering (an atom's from the DFT code's built-in PBE atom)."}, "check_against_measurements": "On 36 measured main-group bond enthalpies (nearly all to H, halogens or alkyls, and none of them to Ga or In), ωB97M-V is off by a mean of 10 kJ/mol (3.1%), and passes the marks that were set beforehand. Its changes between like molecules are 18% off, and 40 of the 40 clear ones have the right sign. The other methods' mean errors are PBE0-D3(BJ) 4.7% on 39, r²SCAN-D4 5.4% on 39, ωB97M(2) 3.3%, CCSD(T) 3.3% on 38. Cases that the two ωB97M functionals were probably fitted to don't count for those.", "check_of_the_search": "Of 139 random reactions that were searched again, with 2.5 times the effort and other random starts, 0 of 263 species and 2 of 32 saddles came out over 4 kJ/mol lower. The largest fall in a barrier was 41 kJ/mol (13%). The reaction enthalpies moved by a mean of 0.1 kJ/mol (0.04%). That leaves out 1 whose repeat hadn't ended.", "products_less_reactants": {"enthalpy_at_298_K_kJ_per_mol": {"ωB97M-V": 288.0, "PBE0-D3(BJ)": 272.9, "r²SCAN-D4": 270.7, "ωB97M(2)": 291.7, "CCSD(T)": 290.5}, "agreement": "The 5 values agree on its sign. They span 21 kJ/mol, or 7% of ωB97M-V's.", "its_parts_kJ_per_mol": {"ωB97M-V electronic energy": 305.0, "spin–orbit shift": -2.1, "PBE0-D3(BJ) zero-point energy": -20.3, "heating to 298 K": 5.4}, "PBE0-D3(BJ)_entropy_at_298_K_J_per_mol_K": 123, "ωB97M-V_Gibbs_energy_at_1_bar_kJ_per_mol": {"298 K": 251, "500 K": 226, "700 K": 200}, "D3(BJ)_dispersion's_part_of_PBE0's_value_kJ_per_mol": 1.6}, "the_broken_bond_in_PBE0-D3(BJ)": {"ligand": "H", "distances_Å": {"Sn–H": 1.702}, "bond_order": 0.9, "relaxed_force_constant_N_per_m": 224, "ligand's_intrinsic_charge_e": -0.12, "ligand's_Bader_charge_e": -0.3, "electronic_energy_to_part_the_unrelaxed_fragments_kJ_per_mol": 290, "their_relaxation_afterwards_kJ_per_mol": {"the rest": -1, "the ligand": 0}}, "ceilings_on_the_rate": {"method": "A rough ceiling, as no path was searched: the equilibrium constant, times the rate at which the two products would rejoin if every collision of hard spheres 5 Å across did so, and at most kT/h. A barrier to rejoining, a change of spin or the need to line up makes the real rate lower, perhaps by powers of ten. It's the forward rate alone, in the high-pressure limit, so a small molecule at a reactor's pressure can be far slower, and a surface far faster. The rates aren't checked against measurements, and an error of 10 kJ/mol changes one 8-fold at 300 °C. The methods share their entropies, whose error can be tenfold too, and isn't in the spread.", "200 °C": {"log10_of_the_rate_per_s": {"ωB97M-V": -14.7, "PBE0-D3(BJ)": -13.1, "r²SCAN-D4": -12.8, "ωB97M(2)": -15.1, "CCSD(T)": -15.0}, "spread_across_methods_in_powers_of_ten": 2.3, "in_ωB97M-V": {"set_by": "the products' parting", "ΔH_kJ_per_mol": 290, "log10_of_the_prefactor_of_exp(−ΔH/RT)_per_s": 17.3}}, "300 °C": {"log10_of_the_rate_per_s": {"ωB97M-V": -9.2, "PBE0-D3(BJ)": -7.8, "r²SCAN-D4": -7.6, "ωB97M(2)": -9.5, "CCSD(T)": -9.4}, "spread_across_methods_in_powers_of_ten": 1.9, "in_ωB97M-V": {"set_by": "the products' parting", "ΔH_kJ_per_mol": 290, "log10_of_the_prefactor_of_exp(−ΔH/RT)_per_s": 17.3}}, "400 °C": {"log10_of_the_rate_per_s": {"ωB97M-V": -5.3, "PBE0-D3(BJ)": -4.1, "r²SCAN-D4": -3.9, "ωB97M(2)": -5.6, "CCSD(T)": -5.5}, "spread_across_methods_in_powers_of_ten": 1.6, "in_ωB97M-V": {"set_by": "the products' parting", "ΔH_kJ_per_mol": 291, "log10_of_the_prefactor_of_exp(−ΔH/RT)_per_s": 17.3}}}, "species": [{"species": "SnH2I2", "name": "dihydridodiiodotin", "formula": "H2I2Sn", "spin": "singlet", "starts_relaxed": {"by the learned potential": 16, "by DFT, until clearly higher": 3}, "in_PBE0-D3(BJ)": {"bonds_to_the_centre": [{"ligand": "H", "count": 2, "distances_Å": {"Sn–H": 1.702}, "bond_order": 0.9, "relaxed_force_constant_N_per_m": 224, "ligand's_intrinsic_charge_e": -0.12}, {"ligand": "I", "count": 2, "distances_Å": {"Sn–I": 2.676}, "bond_order": 0.95, "relaxed_force_constant_N_per_m": 157, "ligand's_intrinsic_charge_e": -0.22}], "angles_degrees": {"H–Sn–H": [115], "H–Sn–I": [108], "I–Sn–I": [109]}, "centre's_charge_e": {"intrinsic": 0.66, "Bader": 1.4}, "dipole_moment_D": 1.67, "highest_filled_level_eV": -7.7, "orbital_gap_eV": 5.56, "zero_point_energy_kJ_per_mol": 39.1, "entropy_at_298_K_J_per_mol_K": 350, "strongest_harmonic_infrared_bands_[cm⁻¹,km/mol]": [[218, 36], [603, 215], [674, 116], [1952, 82], [1966, 90]], "atoms_Å": "Sn 0.000 0.000 0.000; H 0.394 -1.646 0.180; H 0.048 0.588 -1.596; I 1.718 1.432 1.469; I -2.470 0.377 0.955"}}, {"species": "SnHI2", "name": "hydridodiiodotin", "formula": "HI2Sn", "spin": "doublet", "⟨S²⟩_in_ωB97M-V": 0.756, "starts_relaxed": {"by the learned potential": 16, "by DFT, until clearly higher": 3}, "in_PBE0-D3(BJ)": {"bonds_to_the_centre": [{"ligand": "H", "count": 1, "distances_Å": {"Sn–H": 1.737}, "bond_order": 0.89, "relaxed_force_constant_N_per_m": 187, "ligand's_intrinsic_charge_e": -0.11}, {"ligand": "I", "count": 2, "distances_Å": {"Sn–I": 2.698}, "bond_order": 1.02, "relaxed_force_constant_N_per_m": 141, "ligand's_intrinsic_charge_e": -0.19}], "angles_degrees": {"H–Sn–I": [107], "I–Sn–I": [109]}, "centre's_charge_e": {"intrinsic": 0.48, "Bader": 1.06}, "centre's_intrinsic_spin_population": 0.61, "dipole_moment_D": 1.66, "highest_filled_level_eV": -6.7, "orbital_gap_eV": 2.44, "zero_point_energy_kJ_per_mol": 18.8, "entropy_at_298_K_J_per_mol_K": 358, "strongest_harmonic_infrared_bands_[cm⁻¹,km/mol]": [[187, 7], [208, 34], [428, 7], [490, 57], [1783, 111]], "atoms_Å": "Sn 0.000 0.000 0.000; H 1.263 -0.919 -0.758; I 0.907 2.533 0.206; I -0.311 -1.018 2.479"}}, {"species": "H", "name": "hydrogen atom", "formula": "H", "smiles": "[H]", "spin": "doublet", "⟨S²⟩_in_ωB97M-V": 0.75}], "run_times": ["search over shapes, conformers and spins, with the learned potential OrbMol-v2, 2 runs (4 to 5 atoms): 16 s each on 4 vCPUs (AMD EPYC).", "PBE0-D3(BJ) relaxations and vibrations, in the DFT code, 3 runs (1 to 5 atoms): 4 to 560 s each on 4 vCPUs (AMD EPYC, Intel Xeon).", "single points in four functionals, with PBE0's charges and bond orders, in the DFT code, 3 runs (1 to 5 atoms): 7 to 109 s each on 4 vCPUs (AMD EPYC, Intel Xeon).", "PBE0 single points without and with spin–orbit coupling, in the DFT code, 3 runs (1 to 5 atoms): 3 to 37 s each on 4 vCPUs (AMD EPYC).", "CCSD(T) in a triple-zeta basis, and MP2 in a quadruple-zeta one, in the DFT code (5 atoms): 25 s on 16 vCPUs (AMD EPYC).", "CCSD(T) in a triple-zeta basis, and MP2 in a quadruple-zeta one, in the DFT code (4 atoms): 135 s on 8 vCPUs (AMD EPYC).", "CCSD(T) in a triple-zeta basis, and MP2 in a quadruple-zeta one, in the DFT code (1 atoms): 2 s on 4 vCPUs (AMD EPYC).", "PBE0-D3(BJ) single points of the two unrelaxed fragments, in the DFT code (4 atoms): 12 s on 4 vCPUs (AMD EPYC)."]}